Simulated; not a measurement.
{"formula": "La2AgScTe5", "space_group": "Cmc2_1", "property": "relaxed structure and formation energy", "method": {"name": "r²SCAN+rVV10", "program": "dft"}, "notes": ["A learned potential took the relaxation's first steps, and DFT finished it. No distortion of lower symmetry was looked for, except any that an order of spins or orbitals brings, so the crystal may be unstable against one.", "The values with spin–orbit coupling rest on a further run, with no atom moved. All the others leave it out.", "The hull is built from a list of measured and predicted phases of these elements, in the same method. Most of those were relaxed by a learned potential and then loosely by DFT, which in a few left the potential's cell as it was.", "In our tests the cohesive energies of 22 transition metals missed by 0.4 eV per atom on average, and a compound carries its elements' errors in proportion.", "A label such as La1 counts that element's sites, in the structure's order.", "The formation energy is relative to fcc Ag, double hcp La, hcp Sc (ferromagnetic in r²SCAN+rVV10, unlike the real metal; the moments lower that metal by about 40 meV per Sc atom) and trigonal Te.", "Our list of phases has no other structure of this formula, so none was compared.", "r²SCAN+rVV10 puts Cu's and Ag's filled d levels too high, so such a compound's gap is typically 0.6 to 1.1 eV too narrow, and can close."], "caution": "Some of these results are doubtful; see the notes after them.", "structure": {"cell": {"a": 4.386, "b": 18.828, "c": 13.091}, "sites": [["Ag", "4a", 0, 0.0702, 0], ["La", "4a", 0, 0.3745, 0.1474], ["La", "4a", 0, 0.3877, 0.7659], ["Sc", "4a", 0, 0.3088, 0.4433], ["Te", "4a", 0, 0.0019, 0.6797], ["Te", "4a", 0, 0.1486, 0.4533], ["Te", "4a", 0, 0.1983, 0.1043], ["Te", "4a", 0, 0.2126, 0.7938], ["Te", "4a", 0, 0.4541, 0.3859]], "relaxed_in": "r²SCAN+rVV10", "before_relaxation": {"source": "a calculated one from the Alexandria database", "space_group": "Cmc2_1", "cell": {"a": 4.4, "b": 18.971, "c": 13.145}, "sites": [["Ag", "4a", 0, 0.0711, 0], ["La", "4a", 0, 0.3741, 0.1473], ["La", "4a", 0, 0.3877, 0.7659], ["Sc", "4a", 0, 0.3096, 0.4434], ["Te", "4a", 0, 0.0022, 0.6801], ["Te", "4a", 0, 0.1494, 0.4535], ["Te", "4a", 0, 0.1985, 0.1064], ["Te", "4a", 0, 0.2129, 0.7934], ["Te", "4a", 0, 0.454, 0.3836]]}}, "values": {"formation_energy_eV_per_atom": -1.447, "energy_above_hull_meV_per_atom": 29, "cohesive_energy_eV_per_atom": 4.6, "band_gap_eV": 0.32, "gap_is_direct": true, "least_direct_gap_eV": 0.32, "density_g_per_cm3": 6.57, "volume_Å3_per_atom": 30.03, "magnetic_order": "none", "formation_energy_with_spin_orbit_eV_per_atom": -1.44, "band_gap_with_spin_orbit_eV": 0.24, "least_direct_gap_with_spin_orbit_eV": 0.24, "dimensions_of_bonding": 3, "is_polar": true, "nearest_neighbours_Å": {"Ag–Te": 2.69, "Sc–Te": 2.84, "La–Te": 3.22}, "neighbours": {"Ag": "4 Te (2 at 2.69, 1 at 2.72 and 1 at 2.77 Å) and 2 Sc at 3.25 Å [AgTe₄ tetrahedron, angles 90 to 115°]", "La1 and La2": "8 Te at 3.22 to 3.46 Å", "Sc": "6 Te at 2.84 to 3.04 Å and 2 Ag at 3.25 Å [ScTe₆ octahedron, angles 84 to 103°]", "Te1": "1 Ag at 2.72 Å and 4 La (2 at 3.22 and 2 at 3.27 Å)", "Te2": "1 Sc at 3.02 Å and 4 La (2 at 3.36 and 2 at 3.38 Å)", "Te3": "1 Ag at 2.77 Å, 2 Sc at 3.04 Å and 3 La (1 at 3.36 and 2 at 3.45 Å)", "Te4": "2 Sc at 2.97 Å (95° apart) and 3 La (1 at 3.32 and 2 at 3.34 Å)", "Te5": "2 Ag at 2.69 Å, 1 Sc at 2.84 Å and 2 La at 3.37 and 3.46 Å"}, "lowest_mixture_of_other_formulas": [{"formula": "La3ScTe6", "space_group": "Pnnm", "share_of_atoms": 0.37, "formation_energy_eV_per_atom": -1.788, "structure_is_by_analogy": true}, {"formula": "LaTe2", "space_group": "P4bm", "share_of_atoms": 0.333, "formation_energy_eV_per_atom": -1.642, "structure_is_from": "the Materials Project"}, {"formula": "Sc2Te3", "space_group": "Fddd", "share_of_atoms": 0.185, "formation_energy_eV_per_atom": -1.442, "structure_is_from": "the Materials Project"}, {"formula": "Ag", "share_of_atoms": 0.111}], "energy_above_that_mixture_meV_per_atom": 29}, "notes_on_the_results": {"notes": ["With a gap as narrow as this crystal's, r²SCAN+rVV10 can put the wrong valley lowest, as it does in Ge.", "Through its 4 Te, Ag shares edges with 2 La and 2 Sc, and corners with 2 Ag (Ag–Te–Ag 109°) and 7 La. Through its 8 Te, La1 shares faces with 3 La and 1 Sc, edges with 3 La and 2 Sc, and corners with 5 Ag, 4 La and 2 Sc. Through its 8 Te, La2 shares faces with 3 La, edges with 2 Ag, 3 La and 3 Sc, and corners with 2 Ag, 4 La and 3 Sc. Through its 6 Te, Sc shares a face with 1 La, edges with 2 Ag, 5 La and 2 Sc, and corners with 5 La.", "No moments survive from a start with parallel spins.", "The band gap is direct, at Γ.", "Spin–orbit coupling changes the gap by at most a third, and on average narrows the direct gaps by under a third of the least one, so the bands are taken not to be inverted by it. Its band edges weren't searched for again with spin–orbit coupling, so its gap with that may be too wide."], "on_the_method": {"known_error": "On compounds with a large volume per atom in our tests, it missed measured formation enthalpies by 0.06 eV per atom and volumes by 1.7% on average. Its competing phases and elements may have used any of our builds. Put on one zero, their energies agreed within 0.13 meV per atom in nine of ten, but about one magnetic run in fifty ended in another state."}}, "run_times": {"relaxation_and_ground_state": ["The learned potential PET-MAD, first guess at the structure, which DFT may not use (18 atoms): 12 s on 4 vCPUs (AMD EPYC).", "r²SCAN+rVV10 single point, 4 runs (18 atoms): from 19 s (24 k-points, light settings) to 51 s (20 k-points, spin-polarised) on 4 vCPUs (AMD EPYC), summing to 2.1 min.", "r²SCAN+rVV10 single point (18 atoms, 80 k-points): 20 s on 16 vCPUs (AMD EPYC).", "r²SCAN+rVV10 relaxation (18 atoms, 40 k-points, 6 steps): 25 s on 16 vCPUs (AMD EPYC).", "r²SCAN+rVV10 single point with band energies, 2 runs (18 atoms, 80 k-points): 23 s (bands at 4 k-points) and 41 s (bands at 50 k-points) on 16 vCPUs (AMD EPYC).", "r²SCAN+rVV10+SOC single point with band energies (18 atoms, 24 k-points, bands at 7 k-points): 52 s on 16 vCPUs (AMD EPYC).", "Together these used 52 vCPU-minutes."]}}